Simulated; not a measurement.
{"formula": "Ba2AuPaS5", "space_group": "Cmc2_1", "property": "Mössbauer parameters", "of": {"nucleus": "197Au"}, "method": {"name": "r²SCAN+rVV10", "program": "dft", "known_error": "Those of linear gold(I) were 11 to 38% too small, and those of square-planar gold(III) up to 1.9 mm/s off, most of all where the measured one is near zero."}, "notes": ["Spin–orbit coupling is left out, which can move the gradients at and beside Au and Pa. In our tests it moved some heavy elements' by next to nothing, and Bi's in Bi₂Se₃ by over half.", "The remaining notes are on the crystal's structure and ground state.", "Few compounds of Pa have been made, so a missing competing phase is likelier than usual.", "The ground state's two gaps alone don't show whether spin–orbit coupling has inverted the bands.", "With spin–orbit coupling a gap in r²SCAN+rVV10 is usually too narrow, unless the bands are inverted, so it needn't be nearer the real one than the gap without."], "caution": "The crystal's structure or ground state is in some doubt; see the notes after the results.", "values": {"sites": {"Au": {"isomer_shift_mm_per_s": null, "quadrupole_splitting_mm_per_s": 3.79, "Vzz_1e21_V_per_m2": 33.8, "asymmetry": 0.6, "Vzz_axis": "at 87° to its shortest bond (to S)"}}}, "structure": {"cell": {"a": 4.146, "b": 17.834, "c": 12.664}, "sites": [["Ba", "4a", 0, 0.1116, 0], ["Ba", "4a", 0, 0.1175, 0.3675], ["Au", "4a", 0, 0.4467, 0.2522], ["Pa", "4a", 0, 0.1973, 0.6762], ["S", "4a", 0, 0.0549, 0.6429], ["S", "4a", 0, 0.2939, 0.0374], ["S", "4a", 0, 0.2988, 0.317], ["S", "4a", 0, 0.343, 0.6809], ["S", "4a", 0, 0.4982, 0.926]], "relaxed_in": "r²SCAN+rVV10", "starting_structure": "a calculated one from the Alexandria database"}, "ground_state": {"method": "r²SCAN+rVV10", "program": "dft", "energy_above_hull_meV_per_atom": 39, "magnetic_order": "none"}, "notes_on_the_results": {"notes": ["The parameters are for atoms at rest. Velocities are for the γ ray of 77.3 keV. The splitting has the sign of eQVzz, for the ground level's tabulated quadrupole moment Q of +547 mb (Stone, IAEA, INDC(NDS)-0833, 2021).", "At Au the isomer shift comes out as −0.70 mm/s.", "By Löwdin's projections in the DFT code, Au's d orbitals hold 9.66 electrons, and dxy + dx²−y² − (dxz + dyz)/2 − dz² is −0.01, with z along the axis of Vzz. These counts move charge from anions to cations, so they compare only between sites with like neighbours, and to about 0.03 electron. A positive imbalance makes Vzz more positive, but uneven p orbitals, which aren't counted, often outweigh it.", "The isomer shift is against a source in Pt, from the density at the nucleus by a straight line that is fitted to the measured shifts of 12 sites. It misses those by nearly a fifth of their range, so the shift isn't given as a value.", "The remaining notes are on the crystal's structure and ground state.", "At its size, the gap in r²SCAN+rVV10 is typically 20 to 40% too narrow, by our tests, and can be under half the real one."]}, "run_times": {"this_property": ["r²SCAN+rVV10 single point with electric field gradients (18 atoms, 120 k-points): 2.1 min on 4 vCPUs (Intel Xeon).", "r²SCAN+rVV10 single point (18 atoms, 120 k-points): 2.0 min on 16 vCPUs (Intel Xeon).", "Together these used 40 vCPU-minutes."]}}